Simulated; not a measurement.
{"formula": "YbPd2As2", "space_group": "I4/mmm", "property": "relaxed structure and formation energy", "method": {"name": "r²SCAN", "program": "dft", "known_error": "On compounds other than oxides and halides in our tests, it missed measured formation enthalpies by 0.06 eV per atom and volumes by 1.6% on average. Its competing phases and elements may have used any of our builds. Put on one zero, their energies agreed within 0.13 meV per atom in nine of ten, but about one magnetic run in fifty ended in another state."}, "notes": ["A learned potential took the relaxation's first steps, and DFT finished it. No distortion of lower symmetry was looked for, except any that an order of spins or orbitals brings, so the crystal may be unstable against one.", "The values with spin–orbit coupling rest on a further run, with no atom moved. All the others leave it out.", "The hull is built from a list of measured and predicted phases of these elements, in the same method. Most of those were relaxed by a learned potential and then loosely by DFT, which in a few left the potential's cell as it was.", "In our tests the cohesive energies of 22 transition metals missed by 0.4 eV per atom on average, and a compound carries its elements' errors in proportion.", "The states at the Fermi level are averaged over about 0.1 eV.", "The formation energy is relative to fcc Yb, fcc Pd (ferromagnetic in r²SCAN, unlike the real metal; the moments lower that metal by about 10 meV per Pd atom) and black As (not its usual form).", "Our list of phases has no other structure of this formula, so none was compared.", "r²SCAN binds trivalent Yb too weakly, by about 0.6 eV for each Yb atom beyond its usual error, and divalent YbCl₂ by 0.4, in our tests against measurement. It also puts Yb's filled 4f levels too high, which narrows the gap of a compound of divalent Yb or closes it."], "caution": "Some of these results are doubtful; see the notes after them.", "values": {"formation_energy_eV_per_atom": -0.819, "energy_above_hull_meV_per_atom": 33, "cohesive_energy_eV_per_atom": 4.01, "band_gap_eV": 0.0, "states_at_fermi_level_per_eV_per_atom": 0.48, "unenhanced_sommerfeld_coefficient_mJ_per_K2_per_mol_of_atoms": 1.14, "density_g_per_cm3": 9.57, "volume_Å3_per_atom": 18.59, "magnetic_order": "none", "formation_energy_with_spin_orbit_eV_per_atom": -0.816, "band_gap_with_spin_orbit_eV": 0.0, "states_at_fermi_level_with_spin_orbit_per_eV_per_atom": 0.73, "dimensions_of_bonding": 3, "is_polar": false, "nearest_neighbours_Å": {"As–As": 2.43, "Pd–As": 2.52, "Yb–As": 3.24}, "neighbours": {"Yb": "8 As at 3.24 Å and 8 Pd at 3.34 Å [2 more As at 3.93 Å]", "Pd": "4 As at 2.52 Å, 4 Pd at 3.00 Å and 4 Yb at 3.34 Å [PdAs₄ tetrahedron, angles 107 to 115°]", "As": "1 As at 2.43 Å, 4 Pd at 2.52 Å and 4 Yb at 3.24 Å"}, "lowest_mixture_of_other_formulas": [{"formula": "YbPd3As2", "space_group": "C2/m", "share_of_atoms": 0.4, "formation_energy_eV_per_atom": -0.805, "structure_is_by_analogy": true}, {"formula": "YbPdAs", "space_group": "Pnma", "share_of_atoms": 0.4, "formation_energy_eV_per_atom": -1.154, "structure_is_by_analogy": true}, {"formula": "PdAs2", "space_group": "Pa-3", "share_of_atoms": 0.2, "formation_energy_eV_per_atom": -0.345, "structure_is_from": "the Materials Project"}], "energy_above_that_mixture_meV_per_atom": 33}, "structure": {"cell": {"a": 4.249, "c": 10.298}, "sites": [["Yb", "2a", 0, 0, 0], ["Pd", "4d", 0, 0.5, 0.25], ["As", "4e", 0, 0, 0.3819]], "relaxed_in": "r²SCAN", "before_relaxation": {"source": "a calculated one from the Open Quantum Materials Database", "space_group": "I4/mmm", "cell": {"a": 4.324, "c": 10.172}, "sites": [["Yb", "2a", 0, 0, 0], ["Pd", "4d", 0, 0.5, 0.25], ["As", "4e", 0, 0, 0.3797]]}}, "notes_on_the_results": {"notes": ["Through its 8 As, Yb shares faces with 4 Yb, edges with 4 Yb and 8 Pd, and corners with 16 Pd. Through its 4 As, Pd shares edges with 4 Yb and 4 Pd, and corners with 8 Yb and 4 Pd (Pd–As–Pd 115°).", "The relaxed crystal is itself among the listed phases, one built by analogy.", "No lower state came from starting with parallel or opposed spins.", "Spin–orbit coupling's change in the states at the Fermi level is so large that it may come from a sharp peak in the density of states, and is then unreliable."]}, "run_times": {"relaxation_and_ground_state": ["The learned potential PET-MAD, first guess at the structure, which DFT may not use (5 atoms): 12 s on 4 vCPUs (AMD EPYC).", "r²SCAN single point, 11 runs: from 6 s (5 atoms, 400 k-points, light settings) to 33 s (10 atoms, 216 k-points, spin-polarised, light settings) on 4 vCPUs (Intel Xeon), summing to 2.5 min.", "r²SCAN single point (10 atoms, 256 k-points, spin-polarised, light settings): 31 s on 16 vCPUs (Intel Xeon).", "r²SCAN relaxation (5 atoms, 400 k-points, 6 steps): 25 s on 4 vCPUs (Intel Xeon).", "r²SCAN single point with band energies (5 atoms, 512 k-points, bands at 210 k-points): 23 s on 4 vCPUs (Intel Xeon).", "r²SCAN single point with density of states (5 atoms, 243 k-points, 1,944-point k-mesh for the density of states): 23 s on 4 vCPUs (Intel Xeon).", "r²SCAN+SOC single point with density of states (5 atoms, 243 k-points, 1,944-point k-mesh for the density of states): 15 s on 16 vCPUs (Intel Xeon).", "Together these used 28 vCPU-minutes."]}}